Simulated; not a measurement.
{"material": "amorphous Sn₆₂In₂₁Ga₁₇ oxide", "nominal_atomic_percent": {"Ga": 6.05, "In": 7.47, "O": 64.41, "Sn": 22.06}, "how_its_cells_were_made": "The learned potential PET-MAD-S 1.6 cooled 6 melts of about 102 atoms (starting temperature 3200 to 3600 K) at 70 to 78 K/ps, with its pressure corrected to DFT's, to 45% of their starting temperature, and then to 300 K in a few ps. VASP, in r²SCAN+rVV10 without spin, then relaxed each glass's atoms and volume at 0 K. Springs kept the hot anions from pairing. So fast a quench leaves more disorder than a real glass has, and the composition may really crystallise or unmix.", "cell": "Number 3 of 5. One cell's values scatter about the glass's.", "atoms_in_the_cell": {"Ga": 7, "In": 7, "O": 67, "Sn": 23}, "structure": {"method": "A learned potential's quench, last relaxed in r²SCAN+rVV10 by our DFT code.", "cubic_cell_side_angstrom": 10.896, "positions_angstrom": {"Ga": [[4.27, 7.5, 1.37], [6.08, 4.06, 4.51], [0.22, 1.12, 10.41], [5.39, 0.28, 8.43], [2.45, 6.98, 4.43], [4.93, 5.3, 8.89], [4.66, 8.8, 4.19]], "In": [[0.11, 10.05, 7.84], [8.06, 1.87, 10.43], [0.16, 3.23, 1.91], [3.31, 4.46, 2.08], [9.48, 4.19, 4.56], [6.12, 0.85, 4.48], [1.3, 9.32, 2.49]], "O": [[9.86, 2.35, 3.46], [2.05, 2.96, 3.12], [9.6, 1.38, 6.08], [0.86, 10.24, 9.97], [2.84, 10.26, 1.28], [8.83, 3.83, 6.53], [7.46, 5.24, 4.84], [3.07, 5.07, 9.33], [5.71, 9.48, 7.77], [6.78, 0.96, 0.91], [1.03, 1.4, 1.23], [9.97, 2.98, 0.11], [1.19, 6.92, 8.56], [5.67, 9.53, 2.39], [3.56, 2.15, 5.08], [8.3, 8.2, 1.1], [2.51, 5.34, 3.72], [9.24, 5.9, 8.33], [0.89, 8.62, 6.44], [10.59, 9.94, 3.8], [7.82, 10.59, 3.53], [7.17, 0.26, 6.2], [9.45, 0.36, 0.16], [3.55, 7.99, 5.51], [9.15, 9.35, 6.01], [2.23, 10.83, 3.82], [6.94, 2.56, 3.56], [6.12, 7.05, 2.13], [10.3, 1.25, 8.56], [3.5, 7.96, 2.98], [6.65, 3.54, 0.42], [10.69, 6.02, 10.86], [4.73, 8.55, 10.76], [4.45, 4.44, 5.43], [8.43, 5.48, 0.74], [6.03, 4.8, 7.49], [1.72, 1.92, 9.4], [7.01, 1.11, 8.7], [6.36, 2.61, 6.04], [9.51, 8.98, 8.8], [0.48, 3.78, 5.8], [1.94, 6.06, 6.19], [4.31, 5.74, 0.76], [4.72, 1.12, 2.79], [2.44, 7.74, 0.33], [10.34, 5.05, 2.79], [3.83, 2.59, 0.93], [0.9, 7.61, 3.68], [4.45, 0.13, 10.07], [7.11, 9.44, 10.14], [9.87, 6.3, 5.78], [9.01, 7.51, 3.51], [1.29, 0.63, 6.68], [10.79, 8.46, 1.15], [4.76, 3.26, 9.03], [4.37, 7.05, 8.31], [6.29, 6.16, 9.92], [0.3, 4.17, 8.61], [8.25, 3.32, 8.96], [2.81, 9.42, 8.27], [5.37, 4.33, 2.71], [4.66, 10.38, 5.12], [2.58, 3.38, 7.15], [1.79, 4.34, 0.57], [4.2, 1.07, 7.33], [6.43, 8.37, 4.71], [7.19, 7.44, 7.42]], "Sn": [[7.78, 5.55, 6.88], [1.71, 6.12, 10.35], [6.43, 5.46, 0.97], [5.75, 10.22, 0.53], [2.99, 0.38, 5.71], [9.38, 9.31, 10.7], [2.68, 7.69, 7.32], [10.37, 8.18, 4.98], [9.78, 6.72, 1.73], [2.76, 9.63, 10.24], [9.47, 4.62, 9.9], [4.64, 3.06, 6.98], [0.75, 2.42, 7.55], [2.44, 3.88, 5.11], [7.41, 8.58, 2.91], [5.83, 2.47, 1.85], [3.03, 3.18, 10.06], [6.04, 8.0, 9.1], [8.04, 2.04, 7.2], [0.19, 5.65, 7.24], [2.76, 1.19, 2.31], [9.45, 0.57, 4.3], [7.23, 9.19, 6.41]]}}, "density": {"method": "The volume that VASP's r²SCAN+rVV10 gave after the learned potential's quench.", "known_error": "It was 4% from the measured density (root mean square) in 45 oxide glasses and dense films.", "g_per_cm3": 6.54}, "thermal_conductivity": {"method": "Calculated by the harmonic theory of Allen and Feldman, in r²SCAN+rVV10 without spin, by our plane-wave PAW DFT code. That relaxed the cell's atoms again at its volume, to 0.003 eV/Å, and found its force constants by perturbation theory, at 500 eV and Γ. They were interpolated to 4×4×4 wavevectors, with the long-ranged forces of the Born charges. A mode's diffusivity sums its couplings to the others by the heat flux, and we gave that sum's delta function a Gaussian's standard deviation of 1.1 meV, which is four spacings of the lower half of the modes. The modes have Bose–Einstein statistics, and the structure is frozen at every temperature. Anharmonicity, the long free paths of sound waves, any electrons' heat and a film's interfaces are left out.", "known_error": "It usually reads low, and it failed its check on films. For about 55 bulk oxide glasses at room temperature, it gave a median 0.8 of the measured value, and 0.65 to 1.1 for eight in ten. About a quarter of those were measured as diffusivities, which we multiplied by our own heat capacities. For 19 oxide and nitride films the median was 0.8 too, but that range was 0.5 to 1.6, and it predicted the changes between one laboratory's films no better than assuming none. In–Zn and In–Ga–Zn oxides read 0.45 to 0.75, and no oxide of Hf or Zr could be checked. Other temperatures are nearly unchecked, and the cold values can be much lower still, as Si₃N₄'s was at 100 K.", "at_300_k_w_per_m_k": 0.829, "along_x_y_and_z_at_300_k_w_per_m_k": [0.814, 0.837, 0.837], "by_temperature_w_per_m_k": {"100 K": 0.44, "150 K": 0.591, "200 K": 0.699, "250 K": 0.775, "300 K": 0.829, "400 K": 0.896, "500 K": 0.932, "600 K": 0.954}}, "dielectric_response": {"method": "Perturbation theory in r²SCAN+rVV10 by our DFT code, on a shifted 2×2×2 mesh, with the ions' part from the harmonic modes at Γ. One soft mode can dominate that part in a cell.", "known_error": "These weren't themselves checked against measurements. In 356 oxide cells both constants were a median 2% above those of a method in VASP, whose static constant erred by about 25% against measured oxides. That one was 1.6 to 1.8 times too high for five of nine films with much La or Zr, and only 0.4 to 0.6 of the four highest measured constants, those of Nb₂O₅, SrTa₂O₆, LaLuO₃ and a bismuth borate.", "electronic_dielectric_constant": 4.3, "static_dielectric_constant": 16.2, "mean_born_charges_e": {"Ga": 3.14, "In": 3.39, "O": -2.08, "Sn": 4.08}}, "notes_on_the_results": {"remarks": ["One melt gave no relaxation. The relaxation stalled."]}, "run_times": ["r²SCAN+rVV10 relaxation, perturbation theory with a field and Allen–Feldman sums in our DFT code (104 atoms): 840 s on 16 vCPUs (AMD EPYC)."]}